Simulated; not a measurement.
{"formula": "LaPd5Ga2", "space_group": "Immm", "property": "orbital make-up of the electronic states", "method": {"name": "r²SCAN, with Löwdin's projections of the states", "program": "our DFT code", "known_error": "In our tests on 61 crystals, our DFT code and VASP agreed within 0.05 eV on a centre and 1 point on a share nine times in ten, but another choice of orbitals often changes a share by 10 to 60% of itself, and typically moves a centre by 0.1 eV, or by 0.3 for an early metal's d and 0.7 for a metal's p."}, "notes": ["Our DFT code projects the states on free atoms' orbitals, made orthogonal by Löwdin's method, and our own script averages over energy, so counts and shares are approximate.", "A shell's centre is the mean energy of the middle 80% of its filled states, over all its element's atoms, and its marks are the means around their 10% and 90% points. Its count includes its share of the bonds, so a formally empty shell has one too.", "Energies are from the Fermi level, and states are counted down to −12 eV, or −17 for La 5d, Ga 4s and Ga 4p. A shell may have gaps between its marks, so its centre is a mean and needn't be a level. Weight in a distant band can pull a mark far out, and the centre too.", "Densities of states are of both spins, and are converged to about 5%, except beside narrow peaks and in dips. Those at the Fermi level are averaged over about 0.1 eV, so beside a steep edge they take in its tail.", "The rest of the states lies in shells that aren't named, such as most elements' outer s, or in no orbital, as between the atoms. Most metals' empty p shells aren't projected on, so their neighbours' counts and shares take in part of that weight.", "The d shell of La is wide enough to take in part of the neighbours' states, so its weight in the filled states and at the Fermi level can be too high.", "The f shell of La is empty in the free atom, so its count is mixed in from other states, and its weight in the filled states and at the Fermi level depends much on the projection."], "structure": {"cell": {"a": 3.969, "b": 7.081, "c": 10.065}, "sites": [["La", "2a", 0, 0, 0], ["Pd", "2d", 0.5, 0, 0.5], ["Pd", "8l", 0, 0.1955, 0.3562], ["Ga", "4j", 0.5, 0, 0.2589]], "relaxed_in": "r²SCAN", "starting_structure": "a calculated one from the Alexandria database"}, "values": {"filled_shells": {"La 5d": {"electrons_per_atom": 1.9, "centre_eV": -2.6, "lower_mark_eV": -5.9, "upper_mark_eV": -0.2}, "La 4f": {"electrons_per_atom": 0.2, "centre_eV": -2.16, "lower_mark_eV": -4.4, "upper_mark_eV": -0.3}, "Pd 4d": {"electrons_per_atom": 9.3, "centre_eV": -3.13, "lower_mark_eV": -4.7, "upper_mark_eV": -1.6}, "Ga 4s": {"electrons_per_atom": 1.2, "centre_eV": -6.83, "lower_mark_eV": -8.5, "upper_mark_eV": -1.4}, "Ga 4p": {"electrons_per_atom": 2.0, "centre_eV": -3.41, "lower_mark_eV": -5.3, "upper_mark_eV": -0.5}}, "states_at_the_fermi_level_per_eV_per_atom": 0.44, "mean_states_per_eV_per_atom_in_ranges_from_the_fermi_level": {"−1.5 to 0 eV": 0.47, "−0.3 to 0 eV": 0.46, "0 to 0.3 eV": 0.42, "0 to 1.5 eV": 0.5}, "shares_at_the_fermi_level_percent": {"Ga 4p": 30, "Pd 4d": 27, "La 5d": 24, "Ga 4s": 3, "La 4f": 2, "the rest": 13}, "states_at_the_fermi_level_per_eV_per_atom_of_its_element": {"La 5d": 0.85, "La 4f": 0.076, "Pd 4d": 0.19, "Ga 4s": 0.061, "Ga 4p": 0.53}}, "ground_state": {"method": "r²SCAN", "program": "our DFT code", "energy_above_hull_meV_per_atom": 67, "magnetic_order": "none"}, "notes_on_the_results": {"notes": ["Within 1.5 eV of the Fermi level the density of states, per eV and atom and averaged over about 0.1 eV, is highest (1.11) at the lower end of that range. Within 1.5 eV of the Fermi level it is lowest (0.24) at −0.65 eV."]}, "run_times": {"this_property": ["Our DFT code, r²SCAN single point with density of states (8 atoms, 10×10×10 k-mesh, 19×19×19 k-mesh for the density of states): 59 s on 16 vCPUs (AMD EPYC)."]}}